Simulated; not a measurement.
{"formula": "Pb2NpO5", "space_group": "Immm", "property": "relaxed structure and formation energy", "method": {"name": "r²SCAN+U (U = 1 eV on Np)", "program": "dft", "known_error": "On 18 oxides and halides of Np and Pu in our tests, each left out of the fit of its elements' energies, it missed measured formation enthalpies by 0.04 eV per atom on average, but, partly against estimated enthalpies, it put some halides 0.05 to 0.27 too low."}, "notes": ["A learned potential took the relaxation's first steps, and DFT finished it. No distortion of lower symmetry was looked for, except any that an order of spins or orbitals brings, so the crystal may be unstable against one.", "The values with spin–orbit coupling rest on a further run, with no atom moved and the spins started along c. All the others leave it out. Without spin–orbit coupling, the formation energy of a compound of Pb or Bi is probably too low.", "The hull is built from a list of measured and predicted phases of these elements, in the same method. Most of those were relaxed by a learned potential and then loosely by DFT, which in a few left the potential's cell as it was.", "The energies of the metals with a U, and of O₂, F₂ and Cl₂, each have a shift that is fitted to measured formation enthalpies.", "A label such as O1 counts that element's sites, in the structure's order.", "The formation energy is relative to fcc Pb, Np's fitted energy and O₂'s fitted energy.", "Our list of phases has no other structure of this formula, so none was compared.", "The moments on neptunium are the spins alone, without the orbital moment, which opposes the spin and is usually as large or larger. The real moments on neptunium, and their order, may be quite different, or they may vanish.", "Neptunium has no stable isotope, so this crystal is radioactive.", "Its gap is called direct or indirect in the zone of the magnetic cell, which is twice as large as the crystal's primitive cell and folds its bands.", "The formation energy isn't corrected for spin–orbit coupling.", "In our tests on NpO₂ and PuO₂, the gap in r²SCAN+U was 0.9 to 1.4 eV too narrow (against the measured gaps in McCleskey et al., J. Appl. Phys. 113, 013515, 2013).", "With spin–orbit coupling a gap in r²SCAN+U is usually too narrow, so it needn't be nearer the real one than the gap without.", "r²SCAN+U can choose the wrong magnetic order, or give one to a crystal that really has none."], "caution": "Some of these results are doubtful; see the notes after them.", "values": {"formation_energy_eV_per_atom": -2.162, "energy_above_hull_meV_per_atom": 6, "band_gap_eV": 2.15, "gap_is_direct": false, "least_direct_gap_eV": 2.23, "density_g_per_cm3": 9.26, "volume_Å3_per_atom": 16.4, "magnetic_order": "antiferromagnetic", "kind_of_order_is_decided_in_this_method": true, "net_moment_μB_per_formula_unit": 0.0, "band_gap_with_spin_orbit_eV": 1.81, "dimensions_of_bonding": 3, "is_polar": false, "nearest_neighbours_Å": {"Np–O": 2.05, "Pb–O": 2.39}, "neighbours": {"Pb": "6 O (2 at 2.39 and 4 at 2.64 Å)", "Np": "6 O (4 at 2.05 and 2 at 2.12 Å) [NpO₆ octahedron, angles 85 to 95°]", "O1": "2 Np at 2.12 Å (180° apart)", "O2": "1 Np at 2.05 Å and 3 Pb (1 at 2.39 and 2 at 2.64 Å)"}, "shortest_distances_of_other_pairs_Å": {"Pb–Np": 3.47, "Pb–Pb": 3.61}, "lowest_mixture_of_other_formulas": [{"formula": "PbNpO4", "space_group": "Pbcm", "share_of_atoms": 0.75, "formation_energy_eV_per_atom": -2.451, "structure_is_by_analogy": true}, {"formula": "PbO", "space_group": "P4/nmm", "share_of_atoms": 0.25, "formation_energy_eV_per_atom": -1.322, "structure_is_from": "the Materials Project"}], "energy_above_that_mixture_meV_per_atom": 6}, "structure": {"cell": {"a": 4.24, "b": 5.873, "c": 10.538}, "sites": [["Pb", "4i", 0, 0, 0.3289], ["Np", "2a", 0, 0, 0], ["O", "2b", 0, 0.5, 0.5], ["O", "8l", 0, 0.2354, 0.1433]], "relaxed_in": "r²SCAN+U (U = 1 eV on Np)", "before_relaxation": {"source": "a calculated one from the Alexandria database", "space_group": "Immm", "cell": {"a": 4.247, "b": 5.961, "c": 10.73}, "sites": [["Pb", "4i", 0, 0, 0.3264], ["Np", "2a", 0, 0, 0], ["O", "2b", 0, 0.5, 0.5], ["O", "8l", 0, 0.2348, 0.1414]]}}, "notes_on_the_results": {"notes": ["Through its 6 O, Pb shares edges with 6 Pb and 1 Np, and corners with 4 Np. Through its 6 O, Np shares edges with 2 Pb, and corners with 8 Pb and 2 Np (Np–O–Np 180°).", "The relaxed crystal is itself among the listed phases, one from Alexandria.", "Occupations of the f shells' natural orbitals, out of 1 for each spin, with U = 1 eV on Np: Np, majority 1.00, 0.40, 0.39, 0.31, 0.15, 0.14, 0.11 and minority 0.29, 0.28, 0.21, 0.14, 0.13, 0.11, 0.00. These 5f orbitals are found without spin–orbit coupling, which would mix them, so the real states are combinations of them.", "The electrons with a U may settle in several states, and this is the lowest that a search found in this cell."]}, "run_times": {"relaxation_and_ground_state": ["The learned potential PET-OMat, first guess at the structure, which DFT may not use (8 atoms): 8 s on 4 vCPUs (Intel Xeon).", "r²SCAN+U single point, 11 runs: from 10 s (8 atoms, 80 k-points, spin-polarised) to 49 s (16 atoms, 40 k-points, spin-polarised, light settings) on 4 vCPUs (Intel Xeon), summing to 4.1 min.", "r²SCAN+U single point (8 atoms, 80 k-points, spin-polarised): 8 s on 16 vCPUs (AMD EPYC).", "r²SCAN+U search for the lowest filling of the orbitals, 2 runs (spin-polarised, light settings): 9 s (16 atoms, 12 k-points) and 38 s (8 atoms, 32 k-points) on 4 vCPUs (AMD EPYC).", "r²SCAN+U relaxation, 2 runs (8 atoms, spin-polarised): 42 s (300 k-points, 2 steps) and 92 s (80 k-points, 10 steps) on 4 vCPUs (Intel Xeon 6975P-C).", "r²SCAN+U relaxation, 2 runs (spin-polarised): 16 s (8 atoms, 432 k-points, 2 steps) and 82 s (16 atoms, 216 k-points, 4 steps) on 16 vCPUs (AMD EPYC).", "r²SCAN+U single point with band energies, 4 runs (16 atoms, spin-polarised): from 51 s (3×3×3 k-mesh, bands at 12 k-points) to 2.7 min (216 k-points, bands at 85 k-points) on 4 vCPUs, summing to 6.2 min.", "r²SCAN+U+SOC single point with band energies, 2 runs (16 atoms, 3×3×3 k-mesh): 96 s (bands at 12 k-points) and 5.2 min (with a search for the band edges over many further k-points) on 16 vCPUs (Intel Xeon 6975P-C).", "Together these used 3.2 vCPU-hours."]}}